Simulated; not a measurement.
{"formula": "SnGe3S4", "space_group": "Pm", "property": "Seebeck coefficient against doping and temperature", "of": {"carriers": "holes"}, "method": {"name": "Boltzmann equation at a constant relaxation time, on r²SCAN's bands with spin–orbit coupling and without rVV10", "program": "The DFT code and BoltzTraP2 26.3.1", "known_error": "In our only tests with gaps over 1 eV in r²SCAN, on three oxides and TiCoSb, whose gaps reach 2.2 eV, it fell short of all 14 measured coefficients, typically by a third. Our checks add no k-points between the lines that a note describes, so a value can occasionally be off by several times what they show, above all where many bands cross near an edge, as in a supercell."}, "notes": ["Each mass is that of one parabolic band with as many holes and the same conductivity or Seebeck coefficient. Those are of the holes alone, and count the undoped crystal's own among them.", "The values without an axis are for grains of all orientations side by side. In so low a symmetry the axes are the conductivity's principal ones, which are found anew at each doping and temperature.", "While one sign of carrier conducts, the coefficient depends on how the relaxation time changes with energy, and not on its length. The second set of values has scattering in proportion to the density of states, which in doped crystals missed measurements by more, nearly always falling short, and sometimes had the wrong sign.", "The highest power factor is sought among the dopings of 10¹⁷ to 10²¹ per cm³ that give the coefficient the carriers' own sign, and leave the Fermi level within 0.5 eV of the gap.", "Doping only moves the Fermi level in the static crystal's bands, which is crude at 10²¹ per cm³. Phonon drag and polarons are left out, and whether the crystal can be so doped or so heated isn't calculated.", "The remaining notes are on the crystal's structure and ground state.", "The gap in r²SCAN+rVV10 is typically 20 to 30% too narrow, by our tests."], "caution": "Some of these results are doubtful; see the notes after them.", "values": {"net_doping_per_cm3": [1e+18, 1e+19, 1e+20, 1e+21], "seebeck_coefficient_microvolt_per_K": {"300 K": [575, 379, 201, 67], "600 K": [683, 485, 291, 115], "900 K": [690, 534, 337, 150]}, "seebeck_coefficient_with_scattering_by_density_of_states_microvolt_per_K": {"300 K": [485, 290, 121, 60], "600 K": [614, 417, 230, 91], "900 K": [602, 481, 288, 118]}, "seebeck_coefficient_by_axis_microvolt_per_K": {"best conducting": {"300 K": [578, 382, 201, 65], "600 K": [682, 484, 290, 118], "900 K": [719, 538, 342, 159]}, "second": {"300 K": [554, 358, 182, 76], "600 K": [671, 474, 283, 117], "900 K": [675, 529, 333, 143]}, "third": {"300 K": [636, 440, 257, 56], "600 K": [708, 509, 308, 105], "900 K": [652, 532, 334, 142]}}, "conductivity_over_relaxation_time_1e18_per_ohm_m_s": {"300 K": [0.031, 0.3, 2.8, 22], "600 K": [0.025, 0.25, 2.4, 21], "900 K": [0.023, 0.22, 2.2, 20]}, "conductivity_over_relaxation_time_by_axis_1e18_per_ohm_m_s": {"best conducting": {"300 K": [0.041, 0.41, 3.8, 29], "600 K": [0.033, 0.33, 3.2, 28], "900 K": [0.031, 0.3, 3.0, 27]}, "second": {"300 K": [0.04, 0.39, 3.4, 26], "600 K": [0.028, 0.28, 2.7, 25], "900 K": [0.025, 0.24, 2.4, 22]}, "third": {"300 K": [0.011, 0.11, 1.2, 12], "600 K": [0.014, 0.14, 1.4, 12], "900 K": [0.014, 0.13, 1.3, 11]}}, "undoped_seebeck_coefficient_microvolt_per_K": {"600 K": -298, "900 K": -258}, "undoped_seebeck_coefficient_with_scattering_by_density_of_states_microvolt_per_K": {"600 K": -623, "900 K": -474}, "undoped_seebeck_coefficient_by_axis_microvolt_per_K": {"best conducting": {"600 K": -422, "900 K": -361}, "second": {"600 K": -645, "900 K": -479}, "third": {"600 K": 288, "900 K": 159}}, "undoped_conductivity_over_relaxation_time_1e18_per_ohm_m_s": {"600 K": 7.4e-05, "900 K": 0.0073}, "undoped_conductivity_over_relaxation_time_by_axis_1e18_per_ohm_m_s": {"best conducting": {"600 K": 9.4e-05, "900 K": 0.0093}, "second": {"600 K": 6.8e-05, "900 K": 0.0067}, "third": {"600 K": 6e-05, "900 K": 0.0058}}, "undoped_carriers_of_each_sign_per_cm3": {"600 K": 1100000000000000.0, "900 K": 1.1e+17}, "fermi_level_below_the_valence_band_top_eV": {"300 K": [-0.1, -0.04, 0.03, 0.15], "600 K": [-0.28, -0.16, -0.03, 0.14], "900 K": [-0.47, -0.29, -0.11, 0.12]}, "conductivity_mass_in_electron_masses": {"300 K": [0.92, 0.93, 1.0, 1.3], "600 K": [1.1, 1.1, 1.2, 1.3], "900 K": [1.3, 1.3, 1.3, 1.4]}, "seebeck_mass_in_electron_masses": {"300 K": [1.9, 1.9, 2.1, 2.3], "600 K": [2.2, 2.2, 2.2, 2.1], "900 K": [2.1, 2.1, 2.1, 2.0]}, "highest_power_factor_over_relaxation_time_1e10_W_per_m_K2_s": {"300 K": 14, "600 K": 31, "900 K": 46}, "doping_at_that_power_factor_per_cm3": {"300 K": 3e+20, "600 K": 5e+20, "900 K": 8e+20}, "seebeck_coefficient_at_that_power_factor_microvolt_per_K": {"300 K": 126, "600 K": 159, "900 K": 168}, "gap_of_these_bands_eV": 1.22}, "structure": {"cell": {"a": 4.435, "b": 3.693, "c": 10.702, "beta": 90.09}, "sites": [["Sn", "1a", 0, 0, 0], ["Ge", "1a", 0.2444, 0, 0.5053], ["Ge", "1b", 0.5161, 0.5, 0.2643], ["Ge", "1b", 0.7485, 0.5, 0.7528], ["S", "1a", 0.3933, 0, 0.7275], ["S", "1a", 0.8722, 0, 0.2419], ["S", "1b", 0.4016, 0.5, 0.0423], ["S", "1b", 0.8897, 0.5, 0.5353]], "relaxed_in": "r²SCAN+rVV10", "starting_structure": "a calculated one from the Open Quantum Materials Database"}, "ground_state": {"method": "r²SCAN+rVV10", "program": "dft", "energy_above_hull_meV_per_atom": 27, "magnetic_order": "none"}, "notes_on_the_results": {"notes": ["The undoped crystal's own electrons and holes change the coefficient by 10 μV/K or more up to 10¹⁸ per cm³ at 900 K, and the second set's often at heavier doping and lower temperature too. Those values hang on the gap, and on giving electrons and holes the same relaxation time. r²SCAN usually makes a gap too narrow. HSE06 gives these bands a gap of 1.45 eV.", "The bands have a gap of 1.22 eV, against a gap of 1.25 eV without spin–orbit coupling.", "Within 0.3 eV of their top, the valence bands have maxima at a point near k = (0.42, 0, −0.42) (2 valleys), at Γ (one valley, 0.07 eV lower) and at the zone-boundary point k = (0.5, 0, 0) (one valley, 0.24 eV lower). Here k is in the reciprocal axes of the conventional cell. Valleys with a barrier of under 15 meV between them count as one. Where two bands cross, the interpolation can make the crossing look like a valley.", "The sums count the calculated bands' states within 1.2 eV of the band edges, with BoltzTraP2's limit on the Fermi function's argument (fd._FD_XMAX) set to 60. For the second set, our script finds the mean squared velocity at each energy in bins of 0.005 meV, on up to eight randomly shifted k-meshes.", "BoltzTraP2 interpolated the bands from 1,851 k-points that symmetry leaves distinct, and misses further points near the edges by about 1 meV. The crystal's lattice planes lie up to 10.7 Å apart, so each k-point near a band edge was put on a line of 12 across the zone, at right angles to those planes. As a check, the sums were repeated with lines of half as many, and with a Fourier series that is smoother from one line to the next, each time with other random shifts. That changes the given tables of Seebeck coefficients and conductivities by 1% or less, with a coefficient's size taken as at least 86 μV/K and at most 500.", "The undoped values hang on the gap, and the coefficient above all on the assumption that electrons and holes have the same relaxation time. At 600 K they hold only for a perfect crystal, since a real one's defects can outnumber so few carriers. At 300 K so few carriers cross the gap that they aren't given."]}, "run_times": {"this_property": ["r²SCAN single point, 2 runs (8 atoms): 8 s (60 k-points) and 16 s (210 k-points) on 4 vCPUs (AMD EPYC).", "r²SCAN single point with band energies, 3 runs (8 atoms, 60 k-points): from 11 s (bands at 20 k-points) to 30 s (bands at 108 k-points) on 4 vCPUs (AMD EPYC), summing to 65 s.", "r²SCAN+SOC single point with band energies, 4 runs (8 atoms, 60 k-points): from 10 s (bands at 21 k-points) to 34 s (bands at 296 k-points) on 16 vCPUs, summing to 88 s.", "r²SCAN+SOC single point with band energies, 5 runs (8 atoms, 60 k-points): from 2.9 min (bands at 249 k-points) to 6.9 min (bands at 250 k-points) on 4 vCPUs (Intel Xeon), summing to 24 min.", "BoltzTraP2, band interpolation and Boltzmann transport, 2 runs (8 atoms, 16 bands): 2.2 min (1,851 irreducible k-points) and 2.2 min (1,467 irreducible k-points) on 16 vCPUs (AMD EPYC).", "BoltzTraP2, band interpolation and Boltzmann transport (8 atoms, 16 bands, 1,851 irreducible k-points): 99 s on 4 vCPUs (AMD EPYC).", "BoltzTraP2, band interpolation and search for valleys (8 atoms, 16 bands, 611 irreducible k-points): 31 s on 4 vCPUs (Intel Xeon).", "Together these used 3.4 vCPU-hours."]}}